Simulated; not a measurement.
{"formula": "CuInZrSe3", "space_group": "Cmcm", "property": "point defect", "of": {"defect": "Cu on Zr's site"}, "method": {"name": "r²SCAN supercell at one k-point, searched from several starting structures in PBEsol, corrected for its size, and set against HSE06's band edges", "program": "VASP 6.6.1, with our DFT code for the band edges and the permittivity, and pydefect 0.10.1 for the correction"}, "notes": ["Charges from −1 to −3 were calculated, in a supercell of 60 atoms whose images lie 10.1 Å apart. There, at one mean-value k-point, away from Γ, VASP relaxed nine defect structures with PBEsol, and then, with r²SCAN, the best at each charge that the defect held. A relaxation stops, often at its first step in the second functional, once it is predicted to gain under 4 meV more in the first or 8 meV in the second, and that gain is counted. One that runs out of steps may have up to 50 meV left. The size correction (after Kumagai and Oba) uses a static permittivity of 40 to 75 by axis, from our DFT code's perturbation theory with r²SCAN. That functional gives this crystal a direct gap of only 0.44 eV, so the permittivity is a rough one, from a coarse k-mesh that avoids the points of high symmetry.", "Only the nearest neighbours are listed, so longer bonds may be left out.", "The remaining notes are on the crystal's structure and ground state.", "r²SCAN puts Cu's and Ag's filled d levels too high, so such a compound's gap is typically 0.6 to 1.1 eV too narrow, and can close."], "caution": "Some of these results are doubtful; see the notes after them.", "values": {"host_band_gap_eV": 0.79, "stable_charges": [0, -1, -2, -3], "further_charges_may_be_stable": true, "transition_levels": [{"charges": "0/-1", "above_valence_band_eV": 0.0, "below_conduction_band_eV": 0.79, "kind": "shallow acceptor"}, {"charges": "-1/-2", "above_valence_band_eV": 0.0, "below_conduction_band_eV": 0.78, "kind": "shallow acceptor"}, {"charges": "-2/-3", "above_valence_band_eV": 0.01, "below_conduction_band_eV": 0.78, "kind": "shallow acceptor"}], "formation_energy_with_fermi_level_at_valence_band_top_eV": {"0": 2.22, "-1": 2.22, "-2": 2.23, "-3": 2.23}, "formation_energy_with_fermi_level_in_mid_gap_eV": 1.05, "growth_for_these_energies": {"favours_the_defect": "most", "chemical_potentials_from_elements_at_0_K_eV": {"Cu": 0.0, "Zr": -2.99}, "in_equilibrium_with": ["the phases into which the crystal would decompose, in its place", "elemental Cu", "solid InSe from the Materials Project", "solid ZrSe₂ from the Materials Project", "solid CuInSe₂ from the Materials Project"]}, "opposite_growth": {"chemical_potentials_from_elements_at_0_K_eV": {"Cu": 0.0, "Zr": -2.26}, "in_equilibrium_with": ["the phases into which the crystal would decompose, in its place", "elemental Cu", "solid InSe from the Materials Project", "solid ZrSe₂ from the Materials Project", "solid Cu₇In₃ from the Materials Project"], "adds_to_formation_energy_eV": 0.73}}, "structure": {"cell": {"a": 3.845, "b": 14.425, "c": 10.137}, "sites": [["Cu", "4c", 0, 0.4647, 0.25], ["In", "4c", 0, 0.749, 0.25], ["Zr", "4a", 0, 0, 0], ["Se", "4c", 0, 0.0691, 0.25], ["Se", "8f", 0, 0.3716, 0.0532]], "relaxed_in": "r²SCAN", "starting_structure": "a calculated one from the Alexandria database"}, "ground_state": {"method": "r²SCAN", "program": "our DFT code", "energy_above_hull_meV_per_atom": 51, "magnetic_order": "none"}, "notes_on_the_results": {"notes": ["Aligned by the mean electrostatic potential, HSE06's valence-band top lies 0.23 eV below r²SCAN's, and its conduction-band bottom 0.11 eV above r²SCAN's, whose gap is 0.44 eV with the supercell's settings. Unless it is said below, a deep level stays put while those edges move, so its depth changes by that edge's shift.", "The level (0/−1) is shallow: no supercell had that charge, and a hydrogen-like model with a calculated band mass of 0.28 free-electron masses binds it by under 0.01 eV. The level (−1/−2) is shallow: no deeper state of its hole was found by a search that began in PBEsol, and a hydrogen-like model with a calculated band mass of 0.28 free-electron masses binds it by under 0.01 eV. The level (−2/−3) is shallow: no deeper state of its hole was found by a search that began in PBEsol, and a hydrogen-like model with a calculated band mass of 0.28 free-electron masses binds it by under 0.01 eV.", "At a charge of −3, it has 3 Se at 2.38 to 2.42 Å, 2 Cu at 2.55 to 3.18 Å and 1 Zr at 2.86 Å, where Zr had 6 Se at 2.72 Å and 4 Cu at 3.22 Å (of which 2 Cu are now 3.80 to 4.27 Å away and 3 Se are now 3.25 to 3.74 Å away), and lies 1.1 Å off the site.", "These energies put the crystal 51 meV per atom above its competing phases of other formulas, so it is taken as level with them, which narrows the chemical potentials' range or fixes them.", "Where Cu has a partly filled d or f shell, its levels are less sure, since r²SCAN misplaces such a shell. No run was made at a charge of 0, so a deeper state there isn't ruled out. No run was made at a positive charge, since the search stops where PBEsol shows no level of the defect's own for more holes, so such a state isn't ruled out.", "With the Fermi level less than 0.04 eV below the conduction-band bottom its energy is below zero, so it would form until it had pushed the Fermi level back. No growth is in equilibrium with so unstable a crystal. Its own atoms' chemical potentials are on average 0.05 eV higher than those that are used, and one element's may be many times that, which would shift the formation energies, but not the levels."], "on_the_method": {"known_error": "This sort of defect wasn't checked systematically, but donors' levels deeper than 0.1 eV were 0.4 eV from measured ones on average, and anion vacancies' 0.6 eV; formation energies were 0.5 eV off for Schottky and Frenkel pairs, nearly all in halides, and a like calculation of neutral oxygen vacancies was 0.8 eV off."}}, "run_times": {"this_property": ["Our DFT code, r²SCAN single point, 2 runs (12 atoms): 12 s (48 k-points) and 21 s (144 k-points) on 4 vCPUs (AMD EPYC).", "Our DFT code, HSE06 single point with band energies (12 atoms, 81 k-points, bands at 4 k-points): 4.2 min on 16 vCPUs (AMD EPYC).", "Our DFT code, HSE06 single point (12 atoms, 81 k-points): 1.8 min on 16 vCPUs (AMD EPYC).", "Our DFT code, r²SCAN single point with band energies (12 atoms, 80 k-points, bands at 4 k-points): 17 s on 4 vCPUs (AMD EPYC).", "Our DFT code, r²SCAN DFPT permittivity and Born charges with their ground state (12 atoms, 48 k-points): 4.4 min on 16 vCPUs (AMD EPYC).", "Our DFT code, r²SCAN DFPT Γ-point phonons with their ground state (12 atoms, 48 k-points): 22 min on 16 vCPUs (AMD EPYC).", "pydefect, finite-size charge corrections, 10 runs: 2 s each on 4 vCPUs (AMD EPYC), summing to 20 s.", "Its runs, timed or not, include those on the perfect crystal, and any on an element, but not those behind its hull of competing phases."]}}